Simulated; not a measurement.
{"fragment": "Ta(CH3O)4N", "formula": "TaC4H12NO4", "face": "ε-TaN(10-11)", "about": "Part of a network of reactions for the thermal atomic layer deposition of TaN on itself. The slab was cut from the crystal at rev-vdW-DF2's lattice (a = 5.210, c = 2.913 Å), and is 9.2 Å thick, with its lowest 58% of atoms held and N outermost. In rev-vdW-DF2 it had the lowest surface energy of 12 endings with the film's own formula, of 4 low-index faces that aren't polar, each in its smallest cell. In rev-vdW-DF2's tests of this slab with Cl, CO and an adatom, a finer k-mesh than the energies' moved an energy of adsorption by up to 0.02 eV (0.7%), a wider cell (where the site was the same) by 0.006 eV (0.3%), and more held layers by 0.03 eV (1.1%), where the percentages are of those energies' mean size. Vibrations are taken on a rigid slab, so by the reduced mass the stretch of a bond to one of its N, other than H's, can be a quarter or more too low. The film is taken to be this form of the crystal, though it may grow in another, or be amorphous.", "method": "Plane-wave PAW DFT. rev-vdW-DF2 made the structures and vibrations, from starts that learned potentials proposed, and r²SCAN+rVV10, optB88-vdW and RPBE are single points on those structures. optB88-vdW is close kin to rev-vdW-DF2, so their agreement shows little, and RPBE has no dispersion, so it binds large fragments too weakly. A star marks what is adsorbed. Each fragment is alone in its cell on a clean face, where a film that grows is crowded and rough. Energies are electronic, with no zero-point energy unless they say so. The slab is Ta84N84, with its lowest 98 atoms held, in a cell of 1.96 nm² by 27.5 Å, with a dipole correction. Its k-mesh is 2×2 shifted for structures and 2×2 shifted for energies, which are extrapolated from a Gaussian smearing of 0.2 eV. Each energy had a search for lower electronic states. rev-vdW-DF2's also tested for a magnet, and the other methods have spin only where it found one. Free molecules and solids were relaxed in rev-vdW-DF2 too, in cells and meshes of their own, and each method has one cutoff for them and the slab. Atoms count as bonded within 1.22 times the sum of their covalent radii plus 0.1 Å, and hollows of different stacking aren't told apart. Wavenumbers are with the slab held still, so by the reduced mass the stretch of a bond to one of its atoms is too low, by up to about half where that atom is much the lighter.", "search": "The learned potential PET-MAD relaxed 112 starts, which were made by docking it at random sites. It then tried 96 changes to the lowest. Another learned potential relaxed 144 more starts. DFT relaxed 4 of the proposed structures.", "known_errors": ["Against 9 binding energies of H, O and small molecules on Ru, Rh and Ir, derived from measurements, the mean absolute error was 0.33 eV (29% of the mean size) in rev-vdW-DF2, 0.49 (43%) in r²SCAN+rVV10, 0.33 (29%) in optB88-vdW and 0.29 (25%) in RPBE. In rev-vdW-DF2, all of them were too strong. RPBE's error is mostly that of NH₃ and two alkanes, which it binds too weakly or not at all. In rev-vdW-DF2, 7 differences between them of over 0.2 eV (0.61 on average) were 25% off, and 100% had the right sign. So rev-vdW-DF2 missed our pass mark (0.2 eV and 25%, with differences under 50% off and 85% right in sign). Trends between faces are barely tested. No measured case had a halogen, a precursor or a large ligand, or was on Mo or a compound.", "In all 26 whole reactions that were checked against tabulated enthalpies (of metal halides, carbonyls and RuO₄), all four methods put the way from the gaseous precursor to the film too far uphill, by a mean 1.6 to 1.9 eV a molecule (47% to 57% of the mean size). Their spread doesn't show this error, and how it's shared among the steps is unknown.", "A random 75 early fragments were searched again, about three times as hard and from another seed. In rev-vdW-DF2 that found a state over 0.1 eV lower (3% of a mean formation energy) in 6 of them, by at most 0.8 eV. The larger ones among them had had about 50 to 65 starts on PET-MAD, where later ones have 112."], "first_starts_that_became_something_else_on_PET-MAD": {"Ta(CH3O)3N* + CH3O*": 43, "Ta(CH3O)2N* + 2 CH3O*": 6}, "formation_energy_eV": {"reaction": "Ta(solid) + 4 CH4(g) + 4 H2O(g) + NH3(g) → Ta(CH3O)4N* + 7.5 H2(g)", "rev-vdW-DF2": -3.34, "r²SCAN+rVV10": -3.52, "optB88-vdW": -4.03, "RPBE": -0.05, "range": "3.98 eV, 146% of their mean size (0.69 eV without RPBE)", "signs": "agree"}, "in_rev-vdW-DF2": {"bonded": "Ta to 1 N and 2 Ta; O to 1 Ta (×2); N to 2 Ta", "bonds_to_the_slab_Å": {"Ta1–N(s)": [2.14], "Ta1–Ta(s)": [2.99, 3.1], "O6–Ta(s)": [2.06], "O16–Ta(s)": [2.07], "N22–Ta(s)": [2.01, 2.15]}, "own_bonds_Å": {"Ta1–O6": 2.44, "C2–O6": 1.44, "C7–H10": 1.15, "Ta1–O11": 1.95, "C7–O11": 1.38, "Ta1–O16": 2.15, "C12–O16": 1.44, "Ta1–O21": 1.93, "C17–O21": 1.41, "Ta1–N22": 1.92}, "bader_charge_e": -1.28, "bader_charges_e": {"Ta1": 2.61, "C2": 0.47, "O6": -1.15, "C7": 0.57, "O11": -1.13, "C12": 0.46, "O16": -1.17, "C17": 0.53, "O21": -1.12, "N22": -1.48}, "work_function_eV": {"clean": 4.27, "with_it": 3.85}, "d_band_centre_of_the_bonded_atoms_when_clean_eV": 0.9, "largest_move_of_a_slab_atom_Å": 0.22, "wavenumbers_cm-1": "44 54 70 73 100 108 117 127 136 140 154 159 178 196 201 218 238 260 281 293 304 335 350 387 423 436 442 475 509 810 971 995 1082 1091 1125 1126 1127 1133 1138 1145 1148 1154 1360 1403 1404 1411 1416 1423 1429 1434 1438 1441 1444 1448 2426 2879 2898 2924 2934 2956 2957 2972 2987 3012 3034 3046", "poses_and_their_eV_above_it_on_the_structures_mesh": [["Ta to 1 N and 2 Ta; O to 1 Ta (×2); N to 2 Ta", 0.0], ["Ta to 2 N and 4 Ta; O to 1 Ta (×2); O to 2 Ta; N to 2 Ta", 0.2], ["Ta to 2 N and 3 Ta; C to 1 Ta; H to 1 Ta; O to 1 Ta (×2); N to 2 Ta", 0.2], ["Ta to 1 N and 2 Ta; H to 1 Ta; O to 1 Ta; N to 2 Ta", 0.22]], "structure_Å": "Ta1 0.00 0.00 1.65; C2 -2.92 -1.61 2.40; H3 -2.41 -1.34 3.34; H4 -3.16 -2.68 2.40; H5 -3.86 -1.04 2.31; O6 -2.04 -1.29 1.31; C7 1.98 2.42 2.20; H8 1.36 3.30 1.96; H9 2.63 2.65 3.06; H10 2.71 2.22 1.33; O11 1.22 1.29 2.45; C12 0.13 -3.14 2.34; H13 0.92 -3.89 2.43; H14 -0.75 -3.60 1.86; H15 -0.15 -2.76 3.33; O16 0.63 -2.05 1.55; C17 -0.15 0.07 4.77; H18 -1.01 0.31 5.42; H19 0.38 -0.80 5.20; H20 0.54 0.93 4.75; O21 -0.61 -0.22 3.47; N22 -1.10 1.14 0.56; Ta(s) 0.00 0.76 -1.24; Ta(s) 0.94 -2.02 -0.50; N(s) 1.46 -0.08 0.09; Ta(s) -2.42 -1.68 -0.68; Ta(s) -2.70 1.77 -0.48"}, "run_times": ["a search for a fragment's poses with the learned potential PET-MAD (190 atoms): 2,103 s on 16 vCPUs (Intel Xeon).", "relaxations with a learned potential, and not DFT (190 atoms): 72 s on one shared H100.", "rev-vdW-DF2 relaxation of a slab, 5 runs (168 to 190 atoms): 202 to 4,093 s each on 16 vCPUs (AMD EPYC, Intel Xeon).", "a run of the DFT code that needed more memory, 2 runs (168 to 190 atoms): 312 to 918 s each on 16 vCPUs (AMD EPYC, Intel Xeon).", "rev-vdW-DF2 single point on a slab, with a search for lower electronic states, 2 runs (168 to 190 atoms): 890 to 1,052 s each on 32 vCPUs (AMD EPYC).", "r²SCAN+rVV10 single point on a slab, with a search for lower electronic states, 2 runs (168 to 190 atoms): 1,000 to 1,069 s each on 16 vCPUs (Intel Xeon).", "optB88-vdW single point on a slab, with a search for lower electronic states, 2 runs (168 to 190 atoms): 388 to 496 s each on 16 vCPUs (Intel Xeon).", "RPBE single point on a slab, with a search for lower electronic states, 2 runs (168 to 190 atoms): 431 to 533 s each on 16 vCPUs (Intel Xeon).", "rev-vdW-DF2 single point on a slab, with a search for lower electronic states (168 atoms): 192 s on 16 vCPUs (AMD EPYC).", "rev-vdW-DF2 force constants of an adsorbate by finite differences in the DFT code, 4 runs (190 atoms): 3,304 to 6,669 s each on 16 vCPUs (AMD EPYC, Intel Xeon)."]}